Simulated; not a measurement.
{"formula": "Cs4FeSbCl12", "space_group": "P4/mmm", "property": "relaxed structure and formation energy", "method": {"name": "r²SCAN+U+rVV10 (U = 2.5 eV on Fe)", "program": "dft", "known_error": "On oxides and halides with a U in our tests, it missed measured formation enthalpies by 0.03 eV per atom and volumes by 2% on average. Its competing phases and elements may have used any of our builds. Put on one zero, their energies agreed within 0.13 meV per atom in nine of ten, but about one magnetic run in fifty ended in another state."}, "notes": ["The values with spin–orbit coupling rest on a further run, with no atom moved and the spins started along c. All the others leave it out.", "The hull is built from a list of measured and predicted phases of these elements, in the same method. Most of those were relaxed by a learned potential and then loosely by DFT, which in a few left the potential's cell as it was.", "The energies of the metals with a U, and of O₂, F₂ and Cl₂, each have a shift that is fitted to measured formation enthalpies.", "A label such as Cl1 counts that element's sites, in the structure's order.", "The formation energy is relative to bcc Cs, Fe's fitted energy, rhombohedral Sb and Cl₂'s fitted energy.", "Our list of phases has no other structure of this formula, so none was compared.", "In our tests on five chlorides and bromides, the gap in r²SCAN with a U was up to 1.5 eV too narrow.", "r²SCAN+U+rVV10 can choose the wrong magnetic order, or give one to a crystal that really has none."], "values": {"formation_energy_eV_per_atom": -1.643, "energy_above_hull_meV_per_atom": 0, "band_gap_eV": 0.97, "density_g_per_cm3": 3.54, "volume_Å3_per_atom": 29.57, "magnetic_order": "antiferromagnetic", "kind_of_order_is_decided_in_this_method": true, "net_moment_μB_per_formula_unit": 0.0, "formation_energy_with_spin_orbit_eV_per_atom": -1.641, "band_gap_with_spin_orbit_eV": 0.97, "dimensions_of_bonding": 3, "is_polar": false, "nearest_neighbours_Å": {"Sb–Cl": 2.39, "Fe–Cl": 2.41, "Cs–Cl": 3.46}, "neighbours": {"Cs": "12 Cl at 3.46 to 3.76 Å [CsCl₁₂ cuboctahedron]", "Fe": "6 Cl (4 at 2.41 and 2 at 2.43 Å) [FeCl₆ octahedron]", "Sb": "6 Cl (2 at 2.39 and 4 at 2.40 Å) [SbCl₆ octahedron]", "Cl1 and Cl3": "1 Fe at 2.41 to 2.43 Å and 4 Cs at 3.46 to 3.62 Å", "Cl2 and Cl4": "1 Sb at 2.39 to 2.40 Å and 4 Cs at 3.64 to 3.76 Å"}, "lowest_mixture_of_other_formulas": [{"formula": "CsSbCl6", "space_group": "C2/c", "share_of_atoms": 0.444, "formation_energy_eV_per_atom": -1.311, "structure_is_from": "the Materials Project"}, {"formula": "Cs3Fe2Cl9", "space_group": "P6_3/mmc", "share_of_atoms": 0.389, "formation_energy_eV_per_atom": -1.696, "structure_is_from": "the Materials Project"}, {"formula": "CsCl", "space_group": "Pm-3m", "share_of_atoms": 0.167, "formation_energy_eV_per_atom": -2.285, "structure_is_from": "the Materials Project"}], "energy_above_that_mixture_meV_per_atom": -20}, "structure": {"cell": {"a": 7.241, "c": 10.153}, "sites": [["Cs", "4i", 0, 0.5, 0.2287], ["Fe", "1a", 0, 0, 0], ["Sb", "1d", 0.5, 0.5, 0.5], ["Cl", "2g", 0, 0, 0.2389], ["Cl", "2h", 0.5, 0.5, 0.2643], ["Cl", "4j", 0.235, 0.235, 0], ["Cl", "4k", 0.2659, 0.2659, 0.5]], "relaxed_in": "r²SCAN+U+rVV10 (U = 2.5 eV on Fe)", "before_relaxation": {"source": "a calculated one from the Materials Project", "space_group": "P4/mmm", "cell": {"a": 7.401, "c": 10.608}, "sites": [["Cs", "4i", 0, 0.5, 0.2425], ["Fe", "1a", 0, 0, 0], ["Sb", "1d", 0.5, 0.5, 0.5], ["Cl", "2g", 0, 0, 0.2143], ["Cl", "2h", 0.5, 0.5, 0.2596], ["Cl", "4j", 0.2178, 0.2178, 0], ["Cl", "4k", 0.2581, 0.2581, 0.5]]}}, "notes_on_the_results": {"notes": ["DFT reaches this structure both by itself and after a learned potential has taken the relaxation's first steps. No distortion of lower symmetry was looked for, except any that an order of spins or orbitals brings, so the crystal may be unstable against one.", "Occupations of the d shells' natural orbitals, out of 1 for each spin, with U = 2.5 eV on Fe: Fe, majority 1.00 × 5 and minority 0.34, 0.33, 0.07 × 3.", "Whether the band gap is direct is left open, since the calculated cell, of 36 atoms, is nearly 8 copies of a smaller one, whose bands it folds together."]}, "run_times": {"relaxation_and_ground_state": ["r²SCAN+U+rVV10 single point, 5 runs (spin-polarised): from 3 s (18 atoms, 36 k-points, light settings) to 4 s (36 atoms, 36 k-points) on one H100 GPU, summing to 17 s.", "r²SCAN+U+rVV10 single point, 10 runs (18 atoms, spin-polarised): from 16 s to 1.8 min (both of those: 3×3×3 k-mesh) on 4 vCPUs, summing to 6.8 min.", "r²SCAN+U+rVV10 single point, 8 runs (spin-polarised): from 10 s (36 atoms, 16 k-points, light settings) to 84 s (36 atoms, 18 k-points, light settings) on 16 vCPUs (Intel Xeon), summing to 4.7 min.", "r²SCAN+U+rVV10 search for the lowest filling of the orbitals, 2 runs (18 atoms, 4 k-points, spin-polarised, light settings): 24 to 51 s each on 4 vCPUs.", "r²SCAN+U+rVV10 relaxation (18 atoms, 64 k-points, spin-polarised, 7 steps): 27 s on 16 vCPUs (Intel Xeon).", "r²SCAN+U+rVV10 relaxation (18 atoms, 36 k-points, spin-polarised, 6 steps): 5 s on one H100 GPU.", "r²SCAN+U+rVV10 single point (18 atoms, 36 k-points, spin-polarised): 22 s on 16 vCPUs (Intel Xeon).", "r²SCAN+U+rVV10 single point (18 atoms, 36 k-points, light settings): 50 s on 4 vCPUs (Intel Xeon 6975P-C).", "r²SCAN+U+rVV10 single point with band energies (36 atoms, 36 k-points, bands at 40 k-points, spin-polarised): 5 s on one H100 GPU.", "r²SCAN+U+rVV10 single point with band energies, 2 runs (36 atoms, 36 k-points, spin-polarised): 36 s (bands at 20 k-points) and 1.8 min (bands at 10 k-points) on 16 vCPUs (Intel Xeon).", "r²SCAN+U+rVV10 single point with band energies (36 atoms, 16 k-points, bands at 10 k-points, spin-polarised): 29 s on 16 vCPUs (Intel Xeon).", "r²SCAN+U+rVV10+SOC single point with band energies (36 atoms, 16 k-points, bands at 10 k-points): 38 s on one H100 GPU.", "Together these used 2.8 vCPU-hours and 65 s of an H100."]}}